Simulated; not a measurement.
{"formula": "BaBiO(BO3)", "space_group": "Pnma", "property": "electronic permittivity and Born charges", "method": {"name": "HSE06 perturbation theory, with the ions held, on the structure from r²SCAN", "program": "dft", "known_error": "In our tests of HSE06 on 19 crystals without moments, the electronic permittivity was typically 2% from the measured one, and at worst 35% too low."}, "notes": ["Those differ slightly, which adds to the error of any difference between the runs, and can by itself fail a check.", "The indices and the reflectance, at normal incidence, hold well below the gap and above the vibrations, and the polarisability is by Clausius and Mossotti's relation. A single permittivity is a mean over directions, and the single index and the reflectance follow from the mean electronic permittivity. The principal indices are listed lowest first, and the birefringence is their spread.", "Tensors have x along a and y in the plane of a and b, and a Born tensor is that of the atom at its site's listed position, with a row for each direction of the field. An element's sites are numbered in the structure's order.", "The structure's stability wasn't tested in HSE06.", "The values leave out spin–orbit coupling.", "The remaining notes are on the crystal's structure and ground state.", "With spin–orbit coupling a gap in r²SCAN is usually too narrow, so it needn't be nearer the real one than the gap without."], "caution": "Some of these results are doubtful; see the notes after them.", "structure": {"cell": {"a": 8.648, "b": 5.15, "c": 9.715}, "sites": [["Ba", "4c", 0.0069, 0.25, 0.184], ["Bi", "4c", 0.1936, 0.25, 0.562], ["B", "4c", 0.2987, 0.25, 0.9429], ["O", "4c", 0.311, 0.25, 0.0853], ["O", "4c", 0.4241, 0.25, 0.5839], ["O", "8d", 0.2066, 0.5141, 0.3771]], "relaxed_in": "r²SCAN", "starting_structure": "a calculated one from the Materials Project"}, "values": {"electronic_permittivity": 3.67, "refractive_index": 1.92, "principal_refractive_indices": [1.849, 1.853, 2.039], "birefringence": 0.191, "reflectance_below_the_gap": 0.099, "electronic_polarisability_Å3_per_formula_unit": 12.2, "electronic_permittivity_tensor": [[3.43, 0, 0], [0, 4.16, 0], [0, 0, 3.42]], "born_charges_e": [{"site": "Ba", "mean": 2.74, "tensor": [[2.74, 0, 0.13], [0, 2.54, 0], [0.17, 0, 2.94]]}, {"site": "Bi", "mean": 3.45, "tensor": [[2.68, 0, 0.24], [0, 4.85, 0], [0.37, 0, 2.82]]}, {"site": "B", "mean": 1.95, "tensor": [[0.81, 0, 0.13], [0, 3.34, 0], [0.06, 0, 1.69]]}, {"site": "O1", "mean": -2.2, "tensor": [[-1.35, 0, -0.09], [0, -3.27, 0], [-0.04, 0, -1.98]]}, {"site": "O2", "mean": -1.97, "tensor": [[-2.51, 0, 0.1], [0, -1.77, 0], [-0.26, 0, -1.61]]}, {"site": "O3", "mean": -1.99, "tensor": [[-1.18, 0.1, -0.08], [-0.02, -2.84, 0.06], [0.08, 0.03, -1.93]]}]}, "ground_state": {"method": "r²SCAN", "program": "dft", "energy_above_hull_meV_per_atom": 0, "magnetic_order": "none"}, "notes_on_the_results": {"notes": ["The field's k-mesh was a little too coarse. So HSE06's response is corrected by two thirds of the change that r²SCAN shows from that mesh to a converged one, since HSE06's electronic permittivity changed by about that share in our tests. Uncorrected, the mean electronic permittivity is 3.63.", "The remaining notes are on the crystal's structure and ground state.", "Without spin–orbit coupling, a wide gap in r²SCAN of an oxide of Bi is typically within about 10% of the measured edge of absorption."]}, "run_times": {"this_property": ["HSE06 single point (28 atoms, 8 k-points): 19 s on 16 vCPUs (AMD EPYC).", "HSE06 DFPT permittivity and Born charges with their ground state (28 atoms, 8 k-points): 17 min on 16 vCPUs (AMD EPYC).", "r²SCAN DFPT permittivity and Born charges with their ground state (28 atoms, 8 k-points): 73 s on 16 vCPUs (AMD EPYC).", "r²SCAN DFPT permittivity and Born charges with their ground state (28 atoms, 24 k-points, further k-points of its own for the field's response): 38 s on 16 vCPUs (AMD EPYC).", "Together these used 5.1 vCPU-hours."]}}